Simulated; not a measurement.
{"formula": "C22H28Ag2N4O10S2", "space_group": "P-1", "property": "orbital make-up of the electronic states", "method": {"name": "r²SCAN+rVV10, with Löwdin's projections of the states", "program": "our DFT code", "known_error": "In our tests on 61 crystals, our DFT code and VASP agreed within 0.05 eV on a centre and 1 point on a share nine times in ten, but another choice of orbitals often changes a share by 10 to 60% of itself, and typically moves a centre by 0.1 eV, or by 0.3 for an early metal's d and 0.7 for a metal's p."}, "notes": ["Our DFT code projects the states on free atoms' orbitals, made orthogonal by Löwdin's method, and our own script averages over energy, so counts and shares are approximate.", "A shell's centre is the mean energy of the middle 80% of its filled states, over all its element's atoms, and its marks are the means around their 10% and 90% points. Its count includes its share of the bonds, so a formally empty shell has one too.", "Energies are from the valence-band top, and states are counted down to −12 eV. A shell may have gaps between its marks, so its centre is a mean and needn't be a level. Weight in a distant band can pull a mark far out, and the centre too.", "The shares of the highest filled and the lowest empty state are means over any states that are degenerate with them. Those within 0.3 eV can differ, since a flatter band nearby can outweigh that state.", "The rest of the states lies in shells that aren't named, such as most elements' outer s, or in no orbital, as between the atoms. Most metals' empty p shells aren't projected on, so their neighbours' counts and shares take in part of that weight.", "The remaining notes are on the crystal's structure and ground state.", "r²SCAN+rVV10 puts Cu's and Ag's filled d levels too high, so such a compound's gap is typically 0.6 to 1.1 eV too narrow, and can close."], "caution": "Some of these results are doubtful; see the notes after them.", "values": {"filled_shells": {"Ag 4d": {"electrons_per_atom": 9.8, "centre_eV": -1.93, "lower_mark_eV": -3.6, "upper_mark_eV": -0.6}, "C 2p": {"electrons_per_atom": 2.8, "centre_eV": -5.21, "lower_mark_eV": -9.4, "upper_mark_eV": -1.6}, "O 2p": {"electrons_per_atom": 4.9, "centre_eV": -3.6, "lower_mark_eV": -7.5, "upper_mark_eV": -1.4}, "N 2p": {"electrons_per_atom": 3.6, "centre_eV": -5.07, "lower_mark_eV": -10.1, "upper_mark_eV": -1.5}, "H 1s": {"electrons_per_atom": 0.6, "centre_eV": -6.32, "lower_mark_eV": -9.7, "upper_mark_eV": -3.6}, "S 3p": {"electrons_per_atom": 1.3, "centre_eV": -6.74, "lower_mark_eV": -7.9, "upper_mark_eV": -4.5}}, "shares_within_0.3_eV_of_the_valence_band_top_percent": {"Ag 4d": 50, "N 2p": 16, "O 2p": 6, "C 2p": 5, "H 1s": 2, "the rest": 21}, "shares_within_0.3_eV_of_the_conduction_band_bottom_percent": {"C 2p": 68, "N 2p": 26, "Ag 4d": 1, "the rest": 4}, "shares_of_the_highest_filled_state_percent": {"Ag 4d": 51, "N 2p": 18, "C 2p": 5, "O 2p": 4, "H 1s": 1, "the rest": 20}, "shares_of_the_lowest_empty_state_percent": {"C 2p": 70, "N 2p": 25, "the rest": 4}}, "structure": {"cell": {"a": 7.783, "b": 9.158, "c": 10.263, "alpha": 71.81, "beta": 76.46, "gamma": 72.95}, "sites": [["Ag", "2i", 0.1955, 0.4666, 0.0592], ["C", "2i", 0.0292, 0.3392, 0.3613], ["C", "2i", 0.0908, 0.6642, 0.5154], ["C", "2i", 0.0995, 0.9901, 0.0024], ["C", "2i", 0.1085, 0.4013, 0.7322], ["C", "2i", 0.2261, 0.5285, 0.4997], ["C", "2i", 0.2332, 0.3946, 0.6127], ["C", "2i", 0.3555, 0.5265, 0.3695], ["C", "2i", 0.3678, 0.6663, 0.2661], ["C", "2i", 0.4065, 0.6086, 0.7789], ["C", "2i", 0.4719, 0.3862, 0.3438], ["C", "2i", 0.4922, 0.6621, 0.146], ["O", "2i", 0.0075, 0.2554, 0.0711], ["O", "2i", 0.0571, 0.0099, 0.2563], ["O", "2i", 0.265, 0.9921, 0.5626], ["O", "2i", 0.3153, 0.0922, 0.0937], ["O", "2i", 0.4848, 0.9555, 0.3259], ["N", "2i", 0.0219, 0.4686, 0.2538], ["N", "2i", 0.3949, 0.4731, 0.877], ["H", "2i", 0.0745, 0.7729, 0.4332], ["H", "2i", 0.1353, 0.235, 0.3488], ["H", "2i", 0.1123, 0.3005, 0.8223], ["H", "2i", 0.1736, 0.0359, 0.9], ["H", "2i", 0.1666, 0.8661, 0.0421], ["H", "2i", 0.1523, 0.9781, 0.6249], ["H", "2i", 0.2848, 0.78, 0.2788], ["H", "2i", 0.3444, 1.0052, 0.6176], ["H", "2i", 0.312, 0.7153, 0.7995], ["H", "2i", 0.3352, 0.285, 0.6117], ["H", "2i", 0.3855, -0.0323, 0.4039], ["H", "2i", 0.4298, 0.0061, 0.2417], ["H", "2i", 0.4718, 0.2719, 0.4173], ["H", "2i", 0.4923, 0.2302, 0.9336], ["S", "2i", 0.1215, 0.0956, 0.1152]], "relaxed_in": "r²SCAN+rVV10", "starting_structure": "a measured one from the Crystallography Open Database"}, "ground_state": {"method": "r²SCAN+rVV10", "program": "our DFT code", "energy_above_hull_meV_per_atom": 196, "magnetic_order": "none"}, "notes_on_the_results": {"notes": ["What a shell has below the lowest energy that is counted, as in the 2s bands of N, O and F, is left out, so its count can be short. That limit may run through a band here, so the marks and centres of N 2p may depend on it."]}, "run_times": {"this_property": ["Our DFT code, r²SCAN+rVV10 single point with density of states (68 atoms, 36 k-points, 336-point k-mesh for the density of states): 3.4 min on 16 vCPUs (AMD EPYC)."]}}